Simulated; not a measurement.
{"formula": "LaAsO4", "space_group": "I4_1/a", "property": "infrared spectrum", "method": {"name": "r²SCAN, from the harmonic vibrations at Γ and the Born charges", "program": "dft", "known_error": "In our tests of r²SCAN on 200 measured infrared and Raman lines of 41 crystals, half of the frequencies were within 1.6% and nine in ten within 7%, soft ones worst, but no intensity was compared with a measurement."}, "notes": ["By symmetry, the optical modes are 3Ag + 5Bg + 5Eg, seen in Raman spectra alone; 4Au + 4Eu, seen in infrared spectra alone; and 3Bu, seen in neither.", "The lines are at their harmonic, transverse frequencies. Stability away from Γ wasn't calculated. Intensities are areas, averaged over directions and for a mole of the formula as it's written. A relative one has the largest as 100, and is null where symmetry forbids the line. Brackets give the direction of the field that is absorbed. Only the main shares of the kinetic energy are given. A line with no motion named may still stretch bonds.", "The remaining notes are on the crystal's structure and ground state.", "A real form can lie above another if it is made at high pressure or temperature. DFT can also misrank two forms, as r²SCAN puts rutile above anatase, and hcp Co above bcc.", "The gap in r²SCAN is typically 20 to 30% too narrow, by our tests."], "caution": "The crystal's structure or ground state is in some doubt; see the notes after the results.", "structure": {"origin_choice": 2, "cell": {"a": 5.189, "c": 11.881}, "sites": [["La", "4a", 0, 0.25, 0.125], ["As", "4b", 0, 0.25, 0.625], ["O", "16f", 0.129, 0.0061, 0.7014]], "relaxed_in": "r²SCAN", "starting_structure": "a calculated one from the Materials Project"}, "values": {"infrared_active_lines": 8, "strongest_line_cm-1": 775, "its_intensity_km_per_mol": 1769, "total_intensity_km_per_mol": 4494, "highest_polar_longitudinal_frequency_cm-1": 882, "lines": [{"frequency_cm-1": 112, "symmetry": "Eg", "relative_intensity": null, "raman_active": true, "kinetic_energy": "La 83%"}, {"frequency_cm-1": 128, "symmetry": "Bg", "relative_intensity": null, "raman_active": true, "kinetic_energy": "La 45%, As 41%"}, {"frequency_cm-1": 135, "symmetry": "Eu (⊥ c)", "relative_intensity": 25, "raman_active": false, "kinetic_energy": "O 65%, La 28%"}, {"frequency_cm-1": 162, "symmetry": "Au (∥ c)", "relative_intensity": 14, "raman_active": false, "kinetic_energy": "La 50%, As 29%, O 21%"}, {"frequency_cm-1": 166, "symmetry": "Eg", "relative_intensity": null, "raman_active": true, "kinetic_energy": "O 53%, As 34%", "motion": "shifts AsO₄ groups"}, {"frequency_cm-1": 197, "symmetry": "Bg", "relative_intensity": null, "raman_active": true, "kinetic_energy": "La 53%, As 25%, O 22%"}, {"frequency_cm-1": 208, "symmetry": "Ag", "relative_intensity": null, "raman_active": true, "kinetic_energy": "O 100%", "motion": "turns AsO₄ groups"}, {"frequency_cm-1": 221, "symmetry": "Eu (⊥ c)", "relative_intensity": 15, "raman_active": false, "kinetic_energy": "O 63%, La 21%, As 16%", "motion": "stretches La–O"}, {"frequency_cm-1": 270, "symmetry": "Eg", "relative_intensity": null, "raman_active": true, "kinetic_energy": "O 74%, As 23%", "motion": "turns AsO₄ groups"}, {"frequency_cm-1": 270, "symmetry": "Bu", "relative_intensity": null, "raman_active": false, "kinetic_energy": "O 100%", "motion": "turns AsO₄ groups"}, {"frequency_cm-1": 311, "symmetry": "Au (∥ c)", "relative_intensity": 13, "raman_active": false, "kinetic_energy": "O 80%, As 20%", "motion": "bends AsO₄ groups"}, {"frequency_cm-1": 335, "symmetry": "Ag", "relative_intensity": null, "raman_active": true, "kinetic_energy": "O 100%", "motion": "bends AsO₄ groups"}, {"frequency_cm-1": 362, "symmetry": "Bg", "relative_intensity": null, "raman_active": true, "kinetic_energy": "O 99%", "motion": "bends AsO₄ groups"}, {"frequency_cm-1": 378, "symmetry": "Eu (⊥ c)", "relative_intensity": 35, "raman_active": false, "kinetic_energy": "O 70%, As 29%", "motion": "bends AsO₄ groups"}, {"frequency_cm-1": 420, "symmetry": "Eg", "relative_intensity": null, "raman_active": true, "kinetic_energy": "O 83%, As 16%", "motion": "bends AsO₄ groups"}, {"frequency_cm-1": 441, "symmetry": "Au (∥ c)", "relative_intensity": 15, "raman_active": false, "kinetic_energy": "O 92%", "motion": "bends AsO₄ groups"}, {"frequency_cm-1": 449, "symmetry": "Bg", "relative_intensity": null, "raman_active": true, "kinetic_energy": "O 86%", "motion": "bends AsO₄ groups"}, {"frequency_cm-1": 453, "symmetry": "Bu", "relative_intensity": null, "raman_active": false, "kinetic_energy": "O 100%", "motion": "bends AsO₄ groups"}, {"frequency_cm-1": 761, "symmetry": "Au (∥ c)", "relative_intensity": 37, "raman_active": false, "kinetic_energy": "O 84%, As 16%", "motion": "stretches As–O antisymmetrically"}, {"frequency_cm-1": 775, "symmetry": "Eu (⊥ c)", "relative_intensity": 100, "raman_active": false, "kinetic_energy": "O 79%, As 21%", "motion": "stretches As–O antisymmetrically"}, {"frequency_cm-1": 778, "symmetry": "Eg", "relative_intensity": null, "raman_active": true, "kinetic_energy": "O 81%, As 19%", "motion": "stretches As–O antisymmetrically"}, {"frequency_cm-1": 779, "symmetry": "Bg", "relative_intensity": null, "raman_active": true, "kinetic_energy": "O 79%, As 20%", "motion": "stretches As–O antisymmetrically"}, {"frequency_cm-1": 821, "symmetry": "Bu", "relative_intensity": null, "raman_active": false, "kinetic_energy": "O 100%", "motion": "stretches As–O symmetrically"}, {"frequency_cm-1": 830, "symmetry": "Ag", "relative_intensity": null, "raman_active": true, "kinetic_energy": "O 100%", "motion": "stretches As–O symmetrically"}]}, "ground_state": {"method": "r²SCAN", "program": "dft", "energy_above_hull_meV_per_atom": 8, "magnetic_order": "none"}, "notes_on_the_results": {"notes": ["The Born charges, as means over directions and each element's atoms, are 4.37 for La, 3.93 for As and −2.07 for O.", "The remaining notes are on the crystal's structure and ground state.", "The crystal lies 8 meV per atom above another structure of this formula, one from the Materials Project in space group P2_1/c."]}, "run_times": {"this_property": ["r²SCAN DFPT Γ-point phonons, permittivity and Born charges with their ground state (12 atoms, 75 k-points, 75-point k-mesh for the density and further k-points of its own for the field's response): 13 s on 16 vCPUs (AMD EPYC)."]}}